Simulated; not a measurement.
{"formula": "La2O2Te", "space_group": "I4/mmm", "property": "an insulator's quasiparticle gap, as photoemission measures it", "method": {"name": "G₀W₀, starting from the crystal as relaxed in r²SCAN", "program": "dft", "settings": {"start": "PBE"}, "as_run": ["G₀W₀ from PBE, by the DFT code, on the structure that r²SCAN relaxed in the DFT code, with the screening's full dependence on frequency and without spin–orbit coupling or phonons. G₀W₀'s gap includes the effect of the self-energy's off-diagonal terms."], "by_quantity": ["band gap, least direct gap: G₀W₀ from PBE"], "in_general": "One step of many-body perturbation theory corrects a starting functional's band edges for screened exchange and correlation. Excitons, phonons and spin–orbit coupling, which usually lower absorption edges, are left out. Started from r²SCAN it averaged 0.1 eV above 24 simple solids' measured gaps, and started from HSE06 0.3, scattering by 0.2. Those tests extrapolated the basis, where this calculation takes the DFT code's correction for it, and their errors needn't hold where compact d or f levels form a band edge. None of these tests had the self-energy's off-diagonal terms. The DFT code calculates the quasiparticle levels. Our own scripts extrapolate them in k-points, apply the DFT code's correction for the incomplete basis and the effect of its off-diagonal terms, interpolate the corrections onto the crystal's denser bands, and for heavy atoms may estimate spin–orbit coupling from its effect in r²SCAN.", "caveats": ["One step of GW depends on its start. From PBE it usually leaves gaps too narrow, most with shallow filled d levels, or where it more than doubles PBE's gap."]}, "caution": "Some of these results are doubtful; see the notes after them.", "values": {"band_gap_by_G₀W₀_from_PBE_in_eV": 3.11, "least_direct_gap_by_G₀W₀_from_PBE_in_eV": 3.35, "excess_of_the_least_direct_gap_over_the_band_gap_by_G₀W₀_from_PBE_in_eV": 0.25}, "structure": {"cell": {"a": 4.131, "c": 13.159}, "sites": [["La", "4e", 0, 0, 0.3409], ["O", "4d", 0, 0.5, 0.25], ["Te", "2a", 0, 0, 0]], "relaxed_in": "r²SCAN", "starting_structure": "a measured one from the Crystallography Open Database"}, "notes_on_the_results": {"notes": ["G₀W₀ from PBE, by the DFT code, on the structure that r²SCAN relaxed in the DFT code, with the screening's full dependence on frequency and without spin–orbit coupling or phonons. G₀W₀'s gap includes the effect of the self-energy's off-diagonal terms.", "Band gap by G₀W₀: 3.11 eV, indirect, from a point near k = (0.33, 0, 0) to a point near k = (0.4, 0.4, 1). The least direct gap is 3.35 eV, at the zone-boundary point k = (0, 0, 1). In r²SCAN the conduction-band bottom is at the zone-boundary point k = (0, 0, 1), where G₀W₀'s band is too near its own bottom to tell which is lower. Here k is in the reciprocal axes of the conventional cell.", "In PBE, G₀W₀'s two edge states lie 2.10 eV apart. With bare exact exchange in place of PBE's exchange and correlation they would lie 8.2 eV apart, so screening and the bands' mixing together take back 5.1 eV. The quasiparticles' weights Z are 0.78 at the top and 0.78 at the bottom.", "Convergence: 576 k-points, with the screening and the empty bands cut off at 100 eV, give an unconverged 3.01 eV between the two states that form the edges once the basis is corrected, but before the bands mix. Extrapolating the mesh, from 144 and 576 points, changes that by 0.00 eV. The DFT code's own correction for the incomplete basis, taken from two further runs on that finer mesh, one without it and one with it and with the program's own choice of bands and screening cutoff, changes it by +0.09 eV. The self-energy's off-diagonal terms, which let the bands mix, are from one more run on that mesh, with more bands, and change the gap by +0.01 eV. An edge lies between the mesh's points, where the correction is interpolated. The numerical error is about ±0.25 eV, mostly from the basis. That error's share from the basis isn't measured for this crystal, but is taken as 40% of the correction, and at least 0.25 eV. That of the mixing is taken as 1% of the gap.", "PBE can mix the empty f levels of La with the d levels, which the off-diagonal terms can undo. The weights Z, the gaps between the same states and any remark on the bands' order are for the states before they mix. The compact f levels of La converge very slowly with the basis in GW, so where they form a band edge, the gap rests on the DFT code's correction for that basis, and may be off by a few tenths of an eV. Spin–orbit coupling narrows r²SCAN's gap by 0.19 eV.", "The self-energy's off-diagonal terms, which G₀W₀ usually leaves out, are included here. On their run's k-mesh, the off-diagonal terms narrow G₀W₀'s least direct gap by 0.24 eV."], "on_the_method": {"caveats": ["PBE can mix the empty f levels of La with the d levels, which the off-diagonal terms can undo. The weights Z, the gaps between the same states and any remark on the bands' order are for the states before they mix. The compact f levels of La converge very slowly with the basis in GW, so where they form a band edge, the gap rests on the DFT code's correction for that basis, and may be off by a few tenths of an eV.", "The self-energy's off-diagonal terms, which G₀W₀ usually leaves out, are included here.", "An edge lies between the mesh's points, where the correction is interpolated. The numerical error is about ±0.25 eV, mostly from the basis. That error's share from the basis isn't measured for this crystal, but is taken as 40% of the correction, and at least 0.25 eV. That of the mixing is taken as 1% of the gap."], "uncertainty_of_the_calculation": {"band gap": "0.25 eV"}}}, "run_times": {"this_calculation": ["G₀W₀@PBE quasiparticle energies with their ground state, 2 runs (5 atoms, 280 bands, 100 eV screening cutoff): 3.2 min (32 k-points) and 7.2 min (72 k-points) on 4 vCPUs (Intel Xeon).", "G₀W₀@PBE quasiparticle energies with their ground state (5 atoms, 144 k-points, 280 bands, 100 eV screening cutoff): 12 min on 16 vCPUs (AMD EPYC).", "G₀W₀@PBE quasiparticle energies with their ground state (5 atoms, 576 k-points, 280 bands, 100 eV screening cutoff): 2.6 h on 60 vCPUs (AMD EPYC).", "r²SCAN single point with band energies, 3 runs (5 atoms, 100 k-points): from 5 s (bands at 36 k-points) to 13 s (bands at 10 k-points) on 4 vCPUs, summing to 25 s.", "G₀W₀@PBE quasiparticle energies without the basis correction, with their ground state (5 atoms, 576 k-points, 280 bands, 100 eV screening cutoff): 14 min on 4 vCPUs (Intel Xeon).", "G₀W₀@PBE quasiparticle energies with the basis correction, with their ground state (5 atoms, 576 k-points, 210 bands, 100 eV screening cutoff): 12 min on 4 vCPUs (Intel Xeon).", "G₀W₀@PBE quasiparticle energies with the basis correction and off-diagonal terms, with their ground state (5 atoms, 576 k-points, 246 bands, 100 eV screening cutoff): 49 min on 4 vCPUs (Intel Xeon).", "r²SCAN+SOC single point with band energies (5 atoms, 100 k-points, with a search for the band edges over many further k-points): 7 s on 16 vCPUs (Intel Xeon).", "Together these used 164 vCPU-hours."]}}